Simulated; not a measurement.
{"formula": "C8H19NO8", "space_group": "P-1", "property": "Bader charges", "method": {"name": "r²SCAN+rVV10, with Bader's analysis of the density", "program": "our DFT code", "known_error": "In our tests on over 100 crystals, our DFT code's and VASP's mean charges of an element differed by 0.01 e in the median, and by about 0.3 e at most, in perchlorates, where our DFT code's match a calculation with all the electrons."}, "notes": ["Sites are numbered by element in the order of the structure's list, and are given only where an element's atoms differ by 0.05 e or more.", "A Bader charge is not an oxidation state: in a salt it's usually smaller, and in an alloy it also counts how the atoms share the space.", "Our own script averages the atoms' charges, and gives any maximum of the density on a bond between two like atoms of a non-metal or metalloid to those atoms.", "The remaining notes are on the crystal's structure and ground state.", "In a crystal of molecules, the gap in r²SCAN+rVV10 was typically 35 to 45% narrower than by G₀W₀ in our tests."], "structure": {"cell": {"a": 7.238, "b": 7.183, "c": 11.316, "alpha": 106.04, "beta": 100.61, "gamma": 93.93}, "sites": [["C", "2i", 0.0321, 0.0999, 0.3868], ["C", "2i", 0.0602, 0.5222, 0.8437], ["C", "2i", 0.2412, 0.0838, 0.3868], ["C", "2i", 0.2461, 0.6283, 0.9306], ["C", "2i", 0.2582, 0.977, 0.2527], ["C", "2i", 0.3134, 0.512, 0.7268], ["C", "2i", 0.3955, 0.5318, 0.8636], ["C", "2i", 0.4641, 0.9833, 0.2425], ["H", "2i", 0.0237, 0.386, 0.8637], ["H", "2i", 0.0582, 0.3923, 0.1553], ["H", "2i", 0.033, 0.5442, 0.6586], ["H", "2i", 0.06, 0.3202, 0.671], ["H", "2i", 0.0795, 0.0705, 0.9092], ["H", "2i", 0.2019, 0.6788, 0.4929], ["H", "2i", 0.2058, 0.8222, 0.2346], ["H", "2i", 0.2134, 0.0771, 0.1007], ["H", "2i", 0.2566, 0.6106, 0.0241], ["H", "2i", 0.2592, 0.7838, 0.9391], ["H", "2i", 0.2968, 0.0839, 0.9177], ["H", "2i", 0.2882, 0.3748, 0.4208], ["H", "2i", 0.2903, -0.0067, 0.4465], ["H", "2i", 0.2847, 0.051, 0.6678], ["H", "2i", 0.337, 0.65, 0.7063], ["H", "2i", 0.361, 0.3972, 0.6584], ["H", "2i", 0.4086, 0.6785, 0.4738], ["H", "2i", 0.407, 0.3878, 0.8772], ["H", "2i", 0.4652, 0.3817, 0.1043], ["O", "2i", 0.0182, 0.7344, 0.5774], ["O", "2i", 0.0778, 0.06, 0.6519], ["O", "2i", 0.1498, 0.0583, 0.1677], ["O", "2i", 0.2008, 0.1415, 0.9614], ["O", "2i", 0.2773, 0.6281, 0.4303], ["O", "2i", 0.3562, 0.2651, 0.4331], ["O", "2i", 0.4283, 0.0606, 0.6655], ["O", "2i", 0.4833, 0.9777, 0.8456], ["N", "2i", 0.1026, 0.4673, 0.7134]], "relaxed_in": "r²SCAN+rVV10", "starting_structure": "a measured one from the Crystallography Open Database"}, "values": {"mean_charges_e": {"C": 0.63, "H": 0.32, "O": -1.25, "N": -1.09}, "charges_of_unlike_sites_e": {"C1": 1.74, "C2": 0.25, "C3": 0.55, "C4": 0.02, "C5": 0.56, "C6": 0.25, "C7": 0.01, "C8": 1.71, "H1": 0.05, "H2": 0.08, "H3": 0.51, "H4": 0.5, "H5": 0.62, "H6": 0.62, "H7": 0.05, "H8": 0.65, "H9": 0.02, "H10": 0.04, "H11": 0.62, "H12": 0.64, "H13": 0.09, "H14": 0.66, "H15": 0.06, "H16": 0.09, "H17": 0.63, "H18": 0.02, "H19": 0.06, "O1": -1.29, "O2": -1.28, "O3": -1.22, "O4": -1.25, "O5": -1.26, "O6": -1.21, "O7": -1.25, "O8": -1.25}, "mean_basin_volumes_Å3": {"C": 6.9, "H": 4.0, "O": 16.4, "N": 10.4}}, "ground_state": {"method": "r²SCAN+rVV10", "program": "our DFT code", "energy_above_hull_meV_per_atom": 118, "magnetic_order": "none"}, "run_times": {"this_property": ["Our DFT code, r²SCAN+rVV10 single point with Bader charges (72 atoms, 90 k-points): 39 s on 16 vCPUs (AMD EPYC)."]}}